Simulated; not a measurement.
{"film": "amorphous InGaZnO₄ (cooled at 3 K/ps)", "defect": "a doubly ionised oxygen vacancy", "series": "Oxygen vacancies in whole cells of amorphous In–Ga–Zn oxides, from film to film", "method": "Plane-wave PAW DFT in our DFT code, at the one k-point (¼, ¼, ¼) and at the film's own fixed lattice. r²SCAN found the structures, with the middle of a smooth cutoff at 330 eV in the searches and then at 540 eV. HSE06, DD-PBE0 and HISS are single points at those structures, at 510 eV. DD-PBE0 has 1/ε∞ = 0.275 of exact exchange, by the film's calculated ε∞, and HISS is a double range-separated hybrid. An even number of electrons was relaxed without spin, and then tested for a lower magnetic state in r²SCAN, but not in the hybrids. \"HSE06, relaxed\" has each structure converged again in HSE06. The search alone was at the k-point (½, ½, ½). A site is named by the metals about its O in the perfect film. A vacancy's site is the O's place that is left over when all O are matched to those by the least movement. The vacancy was relaxed at every O, and again with each near O halfway into it. Further starts came from a learned potential, which relaxed nine hard shakes at every O, and annealed the 16 lowest sites for 16 ps at up to 900 K. The neutral vacancy was relaxed at every O and about the lowest ionised forms, with metals drawn together, but had no anneal of its own, which may raise the level. A neutral form counts only if it keeps its electrons, though one that gives them to the conduction band may lie lower. A minimum or a hop wasn't kept if its atoms that move over 0.5 Å (16 or more, for a neutral form) form a chain across the cell, and so join their own images. A glass can relax for good when it's disturbed. So at low or limiting minima the defect was undone and the film relaxed, and any gain of over 0.05 eV was added back there, and at each minimum that is nearer to that film than to the first. That test can miss a gain, so a low site may still owe some of its depth to one. It can also find a gain that a form hadn't taken, which puts that form too high. A vacancy's O was put back in its own place and in other holes, 24 of them for the lowest sites. A minimum's chain across the cell was counted from the first film. But once the search had ended, up to two refused minima of charge +2 were tested further, if they lay over 0.05 eV under the lowest and had no chain as counted from a film that had relaxed for good. Each was kept if it stayed that low after more tests for a gain, and also after allowing for its change against plain vacancies in a cell four times as large. A gain that those tests found was also added back at any kept minimum that is nearer to its film than to every earlier one. The table's energies are r²SCAN single points at 540 eV on the search's structures. An O's lowest minimum may also be one that the search for hops came upon, and the low sites were searched hardest. The cell's lowest were relaxed again at 540 eV. A linear fit of ours, of the hybrids' energies to interatomic distances, then picked any further minima of charge +2 that a hybrid might put under the lowest, and up to three of those were converged too. One was passed over if it lay in another relaxed film, or if its own or a neighbour's undoing showed a gain in r²SCAN, or by that fit one of over half its depth in a hybrid. No value is the fit's. A formation energy has the Fermi level at the same method's conduction edge, with the atoms at rest, counts O from ½O₂ and H from ½H₂, and has Kumagai and Oba's correction for a charge's images, as the mean over the cell's converged structures at that charge. The level is the Fermi level at which the lowest forms that were found at the two charges tie, wherever they lie in the cell. It's counted from that edge, so one in the gap is negative. Lengths, charges and harmonic wavenumbers are r²SCAN's. In, Ga and Zn count as bonded to O within 2.65, 2.35 and 2.5 Å, and to H within 2.45, 2.2 and 2.25. A bond to O is broken or made if it passes that by 0.15 Å on both sides.", "film's_making": "The film is modelled by 8 cubic, periodic and stoichiometric cells of 168 atoms, with no surface and no hydrogen of their own. A learned potential cooled each from a melt, at 3 K/ps from 1,900 to 700 K, at no pressure. r²SCAN relaxed the cells to zero pressure, though a cube keeps a shear stress of about 1 GPa, and aged them: it put a vacancy (neutral, and +2) or a proton at each O, or a hydride beside each metal atom, relaxed, undid that and relaxed again, and kept any form that was over 0.04 eV lower with no O–O or metal–metal bond. A wider search can still find lower ones. A sputtered or ALD film isn't made so, and its structure may differ.", "known_errors": "In six cells of different compositions, r²SCAN's search for the ionised vacancy went on with more starts at every O, about 65% more hops and a longer anneal at 1,000 K, which lowered the lowest site in two, by 0.05 and 0.15 eV (2 and 10% of the long-range barrier). None of those cells was of lowered density. A minimum that is nearer to several relaxed films than to the first takes the greatest of their gains, which may be too much. At the search's own sites every method takes r²SCAN's gain, which the lowest has in about a third of the cells. Some of a site's depth in a hybrid may be a gain of the film's that r²SCAN lacks. The remaining tests were of defects at single sites in such films. Forms in five compositions were relaxed again in cells eight times as large, in r²SCAN at the lower cutoff and with no new search. Some bare vacancies then gave their electrons to the band, and fell by 0.4 to 1.5 eV (30% of r²SCAN's gap or more), so the small cell can hold forms that a film wouldn't. They were all three neutral ones whose filled level lay within 0.3 eV of the conduction edge, three of 13 from there to 0.7, and seven of nine at +1 within 0.6, but none of 13 deeper forms. With electrons kept at the defect, 39 levels moved by 0.05 eV (root mean square; 4% of that gap), and 81 formation energies by 0.06, but 20 others, in which more than five atoms move over 0.5 Å, by 0.18 (15%). At the same structures, 16 r²SCAN levels differed in VASP by 0.04 eV, and 40 formation energies by 0.07 (root mean squares; 3 and 5% of the gap). From each method's conduction edge, 29 levels lay on average 0.57 eV higher in r²SCAN than in the RPA with G₀W₀'s edge, and 0.40 higher in HSE06 (19 and 14% of G₀W₀'s gap). DD-PBE0's and HISS's differed from the RPA's by 2 and 5% of it (root mean squares), though their gaps are 17% wider.", "lab_check": "We found no measured thermodynamic level or formation energy of this defect in an amorphous film, so those and their trends with composition are unchecked. In crystalline ZnO, each method makes the vacancy deep, with no stable +1 charge, as is observed. Its filled level's depth there was 32% (1.0 eV) less than its absorption peak's energy in HSE06, which misses our bar of 0.8 eV, and 9 to 11% less in DD-PBE0 and HISS. With no bar set, 53 neutral vacancies' filled levels in amorphous InGaZnO₄ were compared with the mean optical depths of states in two sorts of transistor, which were put down to vacancies only by comparison with DFT. On average HSE06's were 17 and 31% too shallow, DD-PBE0's 36 and 13% too deep, and HISS's within 15%. HSE06's gap of amorphous InGaZnO₄ is 21% under measured ones, and DD-PBE0's and HISS's are 8 to 9% over.", "cell": {"name": "cell 4", "atoms": "In24 Ga24 Zn24 O96", "side_Å": 12.76, "film's_density_g/cm³": 5.88, "defects_per_cm³": "5e+20"}, "table_in_r²SCAN": {"columns": "the O that was taken out and its metals; after a plain relaxation, the O whose place is vacant, the furthest move of an atom in Å and the energy; and the energy of the lowest minimum that was found with the first O's place vacant. Energies are in eV, over the table's lowest.", "rows": ["72 InZn3 72 0.8 2.03 2.03", "73 In2GaZn 73 1.3 2.16 2.00", "74 In2Zn2 74 0.7 2.33 2.33", "75 Ga2Zn 75 0.9 2.75 2.56", "76 InGaZn2 111 1.8 0.83 1.42", "77 InZn3 77 0.8 2.91 2.91", "78 InZn3 144 1.7 2.11 2.50", "79 InGaZn 79 0.8 1.98 1.76", "80 In2GaZn 80 2.0 2.08 2.08", "81 In4 106 2.5 0.50 none", "82 In2Ga2 82 0.5 2.97 2.46", "83 GaZn2 83 0.9 1.93 0.83", "84 InGa2 84 0.9 1.22 0.84", "85 GaZn3 85 0.9 2.20 2.20", "86 InGa2 86 1.5 1.64 1.58", "87 In2Ga 87 0.5 2.12 1.46", "88 In2Ga 84 2.6 1.29 2.23", "89 InGaZn 89 0.6 2.88 1.75", "90 Ga2Zn2 135 1.8 1.51 2.59", "91 In2Ga 91 0.8 2.63 2.63", "92 GaZn2 92 1.0 2.44 2.31", "93 In4 93 1.0 2.31 2.31", "94 In3 94 0.6 1.44 1.44", "95 InGa2Zn 95 0.5 2.24 1.87", "96 Ga3 96 1.2 1.97 1.90", "97 Ga3Zn 97 0.9 2.33 2.19", "98 InGaZn 94 1.4 1.83 1.89", "99 In2Zn 99 1.1 2.21 2.14", "100 In2GaZn 100 0.8 1.61 1.53", "101 InGaZn 101 0.6 2.15 2.15", "102 In2Ga 102 1.3 2.78 2.78", "103 InGaZn 103 0.5 3.05 2.87", "104 In3 104 1.4 1.84 1.83", "105 In2GaZn 105 0.5 2.17 2.02", "106 In3 106 1.1 0.50 0.44", "107 In2Ga2 107 0.8 1.67 1.58", "108 GaZn3 108 1.0 2.26 2.26", "109 In3Ga 107 2.1 1.67 2.42", "110 In2Zn2 110 0.8 1.84 1.80", "111 Ga2Zn 111 1.1 0.83 0.00", "112 In2GaZn 112 1.8 1.65 1.61", "113 GaZn2 113 1.0 2.66 2.52", "114 In3Zn 114 0.8 1.92 1.92", "115 InGa2Zn 115 0.9 2.45 2.29", "116 In2Zn2 116 0.5 3.11 3.11", "117 Ga2Zn 117 1.1 2.17 2.12", "118 GaZn3 118 0.9 2.00 1.79", "119 In2GaZn 119 0.9 2.70 2.70", "120 InGaZn 120 1.2 1.80 1.66", "121 In2Zn 111 3.1 0.08 2.25", "122 InGaZn2 105 2.1 2.17 1.60", "123 In4Zn 123 0.8 2.28 2.25", "124 GaZn2 124 1.1 2.26 2.25", "125 InGa2 125 1.1 2.10 2.10", "126 In2GaZn 126 0.9 2.80 2.80", "127 InGa2Zn 127 0.8 1.66 1.64", "128 GaZn2 128 1.0 2.78 2.66", "129 In3Zn 142 1.6 2.11 none", "130 In2GaZn 84 2.0 1.35 2.65", "131 Ga2Zn 131 0.8 2.57 2.45", "132 In2GaZn 132 1.1 1.51 1.51", "133 In2Zn 133 0.6 2.36 2.36", "134 In2GaZn 134 1.2 3.15 3.15", "135 Ga2Zn 135 0.8 1.19 1.16", "136 InGa2 136 0.9 3.07 2.20", "137 Ga2Zn 137 0.8 2.10 1.68", "138 In2Zn 138 1.5 1.71 1.59", "139 InGaZn 139 0.8 2.42 2.35", "140 In2GaZn 140 1.2 1.73 1.69", "141 In2Ga 141 0.5 1.61 1.61", "142 In3Zn 142 1.3 2.10 2.10", "143 GaZn2 143 1.8 2.76 2.04", "144 In2Ga 144 0.9 1.95 1.95", "145 In3Ga 145 0.8 2.19 2.19", "146 In2Ga 149 1.6 2.25 2.86", "147 In2Zn2 147 0.7 2.24 2.24", "148 InZn3 148 0.9 1.38 1.38", "149 InGaZn2 149 0.9 2.70 2.25", "150 In3Ga 165 2.1 1.91 none", "151 Ga2Zn 111 2.4 0.08 1.94", "152 In3Zn 152 0.7 2.45 2.03", "153 In3Ga 100 2.9 1.61 none", "154 In2GaZn 154 0.9 1.51 1.51", "155 Ga2Zn2 155 1.1 2.79 2.30", "156 Ga2Zn 156 0.6 2.28 1.81", "157 In2Ga2 158 1.8 1.09 none", "158 In2GaZn 158 0.7 1.09 0.58", "159 In3Zn 94 3.0 1.44 none", "160 In2Ga 160 0.9 2.69 2.69", "161 InGa3 100 2.8 1.61 none", "162 In2Ga2 162 1.0 1.94 1.82", "163 InGaZn 163 0.5 1.71 1.63", "164 InGa2Zn 164 0.9 2.10 1.68", "165 In2GaZn 165 0.9 1.81 1.79", "166 Ga2Zn 166 0.9 2.44 2.05", "167 Ga2Zn 167 0.6 4.34 3.55"], "after_a_plain_relaxation": {"mean_eV": 2.03, "standard_deviation_eV": 0.67, "mean_by_metals_eV": {"In3": "1.26 at 3 sites", "In2Zn": "1.59 at 4 sites", "In3Ga": "1.84 at 4 sites", "InGaZn2": "1.90 at 3 sites", "In2Ga2": "1.92 at 4 sites", "In2GaZn": "1.95 at 14 sites", "In3Zn": "2.00 at 5 sites", "InGa2": "2.01 at 4 sites", "Ga2Zn": "2.08 at 10 sites", "InZn3": "2.11 at 4 sites", "InGa2Zn": "2.11 at 4 sites", "GaZn3": "2.15 at 3 sites", "In2Ga": "2.17 at 8 sites", "InGaZn": "2.23 at 8 sites", "In2Zn2": "2.38 at 4 sites", "GaZn2": "2.47 at 6 sites"}}}, "cell's_gap_eV": {"r²SCAN": 1.55, "HSE06": 2.65, "DD-PBE0": 3.59, "HISS": 3.59, "HSE06, relaxed": 2.69}, "lowest_at_charge_+2": [{"site": "O 111 (Ga2Zn)", "its_metals_in_the_perfect_film_(and_how_many_O_each_has)": "Ga at 1.80 Å (4 O), Ga at 1.85 Å (4 O), Zn at 1.99 Å (4 O)", "film's_change": {"furthest_move": "O by 1.46 Å", "move_over_0.5_Å": "3 O, 2 Zn and 1 In", "bonds_broken": "2 In–O and 1 Zn–O", "bonds_made": "2 In–O, 2 Ga–O and 3 Zn–O"}, "atoms_within_3.5_Å_xyz": "O -1.22 0.81 0.44; Ga -0.81 -0.55 1.58; Ga -1.45 0.15 -1.31; O -0.56 -1.35 -1.92; O 0.73 -1.46 1.92; Zn 1.22 1.76 -1.63; O 2.51 0.68 -0.80; O -0.73 1.65 -2.07; O -1.83 -1.92 0.81; Zn -0.53 -2.72 -0.47; O 1.48 -2.55 -0.42; Zn 2.68 -1.18 -1.17; O -0.87 0.05 3.33", "formation_energy_eV": {"r²SCAN": 1.56, "HSE06": 1.78, "DD-PBE0": 2.61, "HISS": 2.87, "HSE06, relaxed": 1.82}}, {"site": "O 111 (Ga2Zn)", "its_metals_in_the_perfect_film_(and_how_many_O_each_has)": "Ga at 1.80 Å (4 O), Ga at 1.85 Å (4 O), Zn at 1.99 Å (4 O)", "film's_change": {"furthest_move": "O by 1.48 Å", "move_over_0.5_Å": "2 O, 1 Zn and 1 In", "bonds_broken": "2 In–O", "bonds_made": "1 In–O, 2 Ga–O and 1 Zn–O"}, "atoms_within_3.5_Å_xyz": "O -1.21 0.76 0.48; Ga -0.80 -0.61 1.63; Ga -1.45 0.11 -1.27; O -0.56 -1.39 -1.89; O 0.70 -1.59 2.01; Zn 1.20 1.74 -1.62; O 2.49 0.68 -0.79; O -0.75 1.62 -2.06; O -1.83 -1.95 0.83; Zn -0.52 -2.75 -0.43; O 1.48 -2.57 -0.38; Zn 2.65 -1.18 -1.13; O -0.91 0.04 3.35", "formation_energy_eV": {"r²SCAN": 1.65, "HSE06": 1.85, "DD-PBE0": 2.69, "HISS": 2.95, "HSE06, relaxed": 1.89}}], "lowest_at_charge_0,_from_216_starts": [{"site": "O 111 (Ga2Zn)", "trapped_electrons": {"of_the_highest_filled_level": "Ga with 3 O has 20% (and gains 0.69 e), Ga with 3 O has 15% (and gains 0.47 e)", "closest_of_those_metals": "Ga–Ga at 2.41 Å, against 3.04 in the perfect film"}, "film's_change": {"furthest_move": "Zn by 0.95 Å", "move_over_0.5_Å": "1 Zn, 1 Ga and 1 O", "bonds_broken": "1 Ga–O and 1 Zn–O", "bonds_made": "1 Ga–O and 3 Zn–O"}, "atoms_within_3.5_Å_xyz": "Ga -0.64 -0.56 1.21; Ga -1.17 -0.01 -1.07; O -0.68 1.49 -2.02; O -0.63 -1.58 -2.03; O -1.39 2.13 0.77; O 2.46 0.68 -0.77; O 0.63 -1.67 2.00; Zn 1.25 1.81 -1.65; O -1.85 -2.04 0.84; Zn -0.55 -2.82 -0.49; O 1.47 -2.58 -0.35; Zn 2.63 -1.20 -1.14; O -0.82 0.13 3.03; O -3.08 0.08 -1.13", "formation_energy_eV": {"r²SCAN": 2.92, "HSE06": 2.76, "DD-PBE0": 2.82, "HISS": 3.17, "HSE06, relaxed": 2.75}}, {"site": "O 111 (Ga2Zn)", "trapped_electrons": {"of_the_highest_filled_level": "Ga with 3 O has 20% (and gains 0.69 e), Ga with 3 O has 15% (and gains 0.47 e)", "closest_of_those_metals": "Ga–Ga at 2.42 Å, against 3.04 in the perfect film"}, "film's_change": {"furthest_move": "Zn by 0.96 Å", "move_over_0.5_Å": "1 Zn, 1 Ga and 1 O", "bonds_broken": "1 Ga–O", "bonds_made": "1 Ga–O and 1 Zn–O"}, "atoms_within_3.5_Å_xyz": "Ga -0.60 -0.62 1.25; Ga -1.16 -0.02 -1.03; O -0.68 1.47 -2.01; O -0.64 -1.59 -2.00; O 2.45 0.69 -0.75; O -1.40 2.12 0.77; Zn 1.24 1.82 -1.64; O 0.63 -1.76 2.08; O -1.85 -2.05 0.86; Zn -0.53 -2.83 -0.46; O 1.47 -2.57 -0.30; Zn 2.61 -1.19 -1.09; O -0.81 0.12 3.04; O -3.06 0.07 -1.10", "formation_energy_eV": {"r²SCAN": 2.93, "HSE06": 2.77, "DD-PBE0": 2.83, "HISS": 3.18, "HSE06, relaxed": 2.77}}], "level_(+2/0)_from_the_conduction_edge_eV": {"r²SCAN": 0.68, "HSE06": 0.49, "DD-PBE0": 0.1, "HISS": 0.15, "HSE06, relaxed": 0.47}, "methods_agree_on_its_sign": true, "notes": ["The defect was undone at 24 minima of charge +2, and the film gained under 0.05 eV at each."], "run_times": ["rough r²SCAN relaxations of a search, in our DFT code, 96 runs (167 to 168 atoms): 49 to 616 s each on 8 vCPUs (AMD EPYC, Intel Xeon).", "relaxations with a learned potential, and not DFT, 2 runs (167 atoms): 83 to 107 s each on one shared H100.", "anneals by molecular dynamics, and relaxations with a learned potential, and not DFT, 2 runs (167 atoms): 324 to 404 s each on one shared H100.", "r²SCAN single points at the search's sites, with the search for lower states, in our DFT code, 7 runs (167 atoms): 23 to 112 s each on one H200.", "rough r²SCAN relaxations of a search, in our DFT code, 26 runs (167 atoms): 27 to 65 s each on one H200.", "rough r²SCAN relaxations of a search, in our DFT code (167 atoms): 27 s on one H100.", "r²SCAN relaxation and single point, in our DFT code, 4 runs (167 atoms): 12 to 18 s each on one H200.", "single points in HSE06, DD-PBE0, HISS, with the search for lower states, in our DFT code, 16 runs (167 to 168 atoms): 37 to 75 s each on one H200.", "HSE06 relaxation and single point, in our DFT code, 5 runs (167 to 168 atoms): 19 to 31 s each on one H200.", "r²SCAN relaxation and single point, in our DFT code (168 atoms): 226 s on 8 vCPUs (AMD EPYC).", "single points in r²SCAN, HSE06, DD-PBE0, HISS, with the search for lower states, in our DFT code (168 atoms): 173 s on one H200.", "single points in HSE06, with the search for lower states, in our DFT code (168 atoms): 38 s on one H200.", "the whole cell's rough r²SCAN force constants, by finite differences, in our DFT code, 13 runs (167 atoms): 120 to 156 s each on one H200.", "r²SCAN saddle search and single point, in our DFT code, 10 runs (167 atoms): 13 to 21 s each on one H200.", "HSE06 saddle search and single point, in our DFT code, 11 runs (167 atoms): 23 to 34 s each on one H200.", "r²SCAN saddle search and single point, in our DFT code (167 atoms): 16 s on one H100.", "the molecule O₂ in each method, in our DFT code (2 atoms): 256 s on 8 vCPUs (AMD EPYC)."]}